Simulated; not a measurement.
{"formula": "Zr2NbSe4", "space_group": "C2/m", "property": "magnetic moments under pressure", "method": {"name": "r²SCAN, from cells of slightly less and more volume with the shape and atoms relaxed, at 0 K", "program": "dft", "known_error": "In our tests of r²SCAN on three strongly magnetic metals, the net moment's fall with pressure was within 12% of the measured one in two of them, but three times too small in YFe₂, and in 29 crystals whose d ln m/d ln V was 1 or more, another meta-GGA found no magnetic order in half, and typically differed by a factor of two in the rest."}, "notes": ["The remaining notes are on the crystal's structure and ground state.", "r²SCAN can give a metal moments that are too large, or that the real one lacks, and can choose the wrong order."], "structure": {"cell": {"a": 14.474, "b": 3.652, "c": 6.624, "beta": 116.9}, "sites": [["Zr", "4i", 0.2531, 0, 0.2778], ["Nb", "2a", 0, 0, 0], ["Se", "4i", 0.1143, 0, 0.4446], ["Se", "4i", 0.3729, 0, 0.0432]], "relaxed_in": "r²SCAN", "starting_structure": "a calculated one from the Alexandria database"}, "values": {"log_moment_slope_with_log_volume": 1.7, "hydrostatic_bulk_modulus_GPa": 76.6}, "ground_state": {"method": "r²SCAN", "program": "dft", "energy_above_hull_meV_per_atom": 79, "magnetic_order": "antiferromagnetic"}, "notes_on_the_results": {"notes": ["With 2% less and more volume (steps of 0.02 in ln V), and the shape and atoms relaxed, in the same magnetic order, the pressure changes by +1.60 and −1.46 GPa, which is a bulk modulus of 76.6 GPa. Each 1% of volume changes a by 0.27%, b by 0.40% and c by 0.40%, and the angles too.", "The integral of the spin density's size, which is 0.30 μB per atom, changes by −3.40% when squeezed and by +3.42% when stretched, so d ln m/d ln V is 1.70."]}, "run_times": {"this_property": ["r²SCAN relaxation in a fixed cell, 9 runs (14 atoms, 7×7×7 k-mesh, spin-polarised): from 58 s (2 steps) to 5.1 min (4 steps) on 16 vCPUs, summing to 24 min."]}}